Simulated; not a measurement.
{"formula": "ZrMo2O8", "space_group": "C2/m", "property": "quasiparticle band gap", "method": {"name": "G₀W₀ from r²SCAN, without phonons or spin–orbit coupling, but for the values that name the coupling", "program": "dft", "known_error": "In our tests on 47 oxides of early transition metals, G₀W₀ from r²SCAN was nearly always too wide: by 0.3 eV on average against ten band gaps, and by 1.2 against 37 edges of absorption. With Ti, V or Cr that is probably partly because our basis is incomplete."}, "notes": ["For the gap with spin–orbit coupling, each band edge is moved as the coupling moves it in r²SCAN.", "Excitons absorb light below this gap: by some tens of meV in a covalent semiconductor, by up to several tenths of an eV in an oxide, and by 1 to 4 eV where molecular ions or separate groups, such as NO₂⁻ or VO₄³⁻, hold them.", "The DFT code gives the quasiparticle levels, and our own scripts extrapolate them in plane waves and k-points and interpolate them onto a denser mesh of k-points.", "Coordinates of k are in the reciprocal axes of the conventional cell."], "caution": "The crystal's structure or ground state is in some doubt; see the notes after the results.", "structure": {"cell": {"a": 9.713, "b": 6.024, "c": 5.384, "beta": 94.35}, "sites": [["Zr", "2a", 0, 0, 0], ["Mo", "4i", 0.3452, 0, 0.3171], ["O", "4i", 0.1612, 0, 0.2839], ["O", "4i", 0.3882, 0, 0.6324], ["O", "8j", 0.107, 0.2446, 0.8243]], "relaxed_in": "r²SCAN+rVV10", "starting_structure": "a calculated one from the Materials Project"}, "values": {"band_gap_eV": 4.85, "gap_type": "indirect", "valence_top_at": "near k = (0, 0.25, 0)", "conduction_bottom_at": "zone-boundary point k = (0, 0, 0.5)", "least_direct_gap_eV": 5.05, "least_direct_gap_at": "Γ", "numerical_error_eV": 0.07, "quasiparticle_weight_at_valence_top": 0.74, "quasiparticle_weight_at_conduction_bottom": 0.79, "gap_between_the_same_states_in_r²SCAN_eV": 3.32, "gap_between_the_same_states_with_bare_exchange_eV": 13.1, "band_gap_with_spin_orbit_eV": 4.85, "least_direct_gap_with_spin_orbit_eV": 5.03}, "ground_state": {"method": "r²SCAN+rVV10", "program": "dft", "energy_above_hull_meV_per_atom": 26, "band_gap_eV": 3.31, "magnetic_order": "none"}, "notes_on_the_results": {"notes": ["G₀W₀ starts from r²SCAN without rVV10, whose gap on this structure is 3.32 eV.", "On 48 k-points, with the screening and the empty bands cut off at 100 eV, G₀W₀'s gap is an unconverged 4.67 eV. Extrapolating the mesh, from 18 and 48 points, changes that by 0.00 eV. Extrapolating the basis, by runs with harder PAW files and cutoffs of up to 260 eV on a coarser mesh, and by a remainder that is fitted to higher cutoffs in small cells, changes it by +0.19 eV. An edge lies between the mesh's points, where the correction is interpolated. The numerical error is about ±0.07 eV, mostly from the basis.", "Spin–orbit coupling changes r²SCAN's gap by under 0.02 eV.", "The remaining notes are on the crystal's structure and ground state.", "The crystal's relaxation moved far from the starting structure.", "The crystal lies 26 meV per atom above another structure of this formula, a measured one (COD 1540280) in space group C2/c."]}, "run_times": {"this_property": ["G₀W₀@r²SCAN quasiparticle energies with their ground state, 4 runs (11 atoms): from 34 s (6 k-points, 401 bands, 100 eV screening cutoff) to 6.7 min (6 k-points, 800 bands, 165 eV screening cutoff) on 4 vCPUs, summing to 13 min.", "G₀W₀@r²SCAN quasiparticle energies with their ground state, 2 runs (11 atoms): 5.9 min (6 k-points, 1,539 bands, 260 eV screening cutoff) and 6.7 min (48 k-points, 401 bands, 100 eV screening cutoff) on 16 vCPUs (AMD EPYC).", "r²SCAN+rVV10 single point with band energies (11 atoms, 72 k-points, bands at 16 k-points): 20 s on 4 vCPUs (Intel Xeon).", "r²SCAN single point, 2 runs (11 atoms): 4 s (72 k-points) and 11 s (240 k-points) on 4 vCPUs (AMD EPYC).", "r²SCAN single point with band energies (11 atoms, 72 k-points, bands at 123 k-points): 8 s on 16 vCPUs (Intel Xeon).", "r²SCAN single point with band energies (11 atoms, 72 k-points, bands at 19 k-points): 7 s on 4 vCPUs (AMD EPYC).", "r²SCAN+SOC single point with band energies (11 atoms, 72 k-points, with a search for the band edges): 58 s on 16 vCPUs (AMD EPYC).", "Together these used 4.6 vCPU-hours."]}}